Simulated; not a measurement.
{"formula": "Li2HfZrO2N2", "space_group": "P4/mmm", "property": "orbital make-up of the electronic states", "method": {"name": "r²SCAN, with Löwdin's projections of the states", "program": "our DFT code", "known_error": "In our tests on 61 crystals, our DFT code and VASP agreed within 0.05 eV on a centre and 1 point on a share nine times in ten, but another choice of orbitals often changes a share by 10 to 60% of itself, and typically moves a centre by 0.1 eV, or by 0.3 for an early metal's d and 0.7 for a metal's p."}, "notes": ["Our DFT code projects the states on free atoms' orbitals, made orthogonal by Löwdin's method, and our own script averages over energy, so counts and shares are approximate.", "A shell's centre is the mean energy of the middle 80% of its filled states, over all its element's atoms, and its marks are the means around their 10% and 90% points. Its count includes its share of the bonds, so a formally empty shell has one too.", "What a shell has below the lowest energy that is counted, as in the 2s bands of N, O and F, is left out, so its count can be short.", "Energies are from the valence-band top, and states are counted down to −12 eV. A shell may have gaps between its marks, so its centre is a mean and needn't be a level. Weight in a distant band can pull a mark far out, and the centre too.", "The shares of the highest filled and the lowest empty state are means over any states that are degenerate with them. Those within 0.3 eV can differ, since a flatter band nearby can outweigh that state.", "The rest of the states lies in shells that aren't named, such as most elements' outer s, or in no orbital, as between the atoms. Most metals' empty p shells aren't projected on, so their neighbours' counts and shares take in part of that weight.", "These states are calculated without spin–orbit coupling, which would split Hf 5d, and could mix or swap the make-up of the band edges.", "The remaining notes are on the crystal's structure and ground state.", "The ground state's two gaps alone don't show whether spin–orbit coupling has inverted the bands."], "caution": "The crystal's structure or ground state is in some doubt; see the notes after the results.", "values": {"filled_shells": {"Hf 5d": {"electrons_per_atom": 1.9, "centre_eV": -3.08, "lower_mark_eV": -4.4, "upper_mark_eV": -1.4}, "Zr 4d": {"electrons_per_atom": 2.0, "centre_eV": -3.1, "lower_mark_eV": -4.4, "upper_mark_eV": -1.4}, "O 2p": {"electrons_per_atom": 5.1, "centre_eV": -2.58, "lower_mark_eV": -4.3, "upper_mark_eV": -1.0}, "N 2p": {"electrons_per_atom": 4.3, "centre_eV": -2.21, "lower_mark_eV": -4.0, "upper_mark_eV": -0.6}}, "shares_within_0.3_eV_of_the_valence_band_top_percent": {"N 2p": 58, "O 2p": 38, "Zr 4d": 1, "Hf 5d": 1, "the rest": 2}, "shares_within_0.3_eV_of_the_conduction_band_bottom_percent": {"Zr 4d": 46, "Hf 5d": 42, "N 2p": 11, "the rest": 1}, "shares_of_the_highest_filled_state_percent": {"N 2p": 84, "O 2p": 13, "the rest": 3}, "shares_of_the_lowest_empty_state_percent": {"Zr 4d": 52, "Hf 5d": 48}}, "structure": {"cell": {"a": 4.45, "c": 4.198}, "sites": [["Li", "2e", 0, 0.5, 0.5], ["Hf", "1a", 0, 0, 0], ["Zr", "1c", 0.5, 0.5, 0], ["O", "1b", 0, 0, 0.5], ["O", "1d", 0.5, 0.5, 0.5], ["N", "2f", 0, 0.5, 0]], "relaxed_in": "r²SCAN", "starting_structure": "a calculated one from the Open Quantum Materials Database"}, "ground_state": {"method": "r²SCAN", "program": "our DFT code", "energy_above_hull_meV_per_atom": 43, "magnetic_order": "none"}, "notes_on_the_results": {"notes": ["The remaining notes are on the crystal's structure and ground state.", "In r²SCAN, a gap as narrow as this crystal's is often half the real one, or less."]}, "run_times": {"this_property": ["Our DFT code, r²SCAN single point with density of states (8 atoms, 7×7×7 k-mesh, 13×13×13 k-mesh for the density of states): 19 s on 4 vCPUs (Intel Xeon)."]}}